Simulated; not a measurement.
{"formula": "NbSe3", "space_group": "P2_1/m", "property": "the elastic constants, and the bulk, shear and Young's moduli", "method": {"name": "small strains, starting from the crystal as relaxed in vdW-DF3-opt2", "program": "VASP 6.6.1", "run_in": "vdW-DF3-opt2", "as_run": ["VASP strained the relaxed crystal, in vdW-DF3-opt2."], "by_quantity": ["bulk modulus: vdW-DF3-opt2, Hill's mean"], "in_general": "The cell is strained slightly along each independent direction, its atoms are relaxed, and the elastic constants are read from the stresses, in the ground state's own method and magnetic order. The moduli are Hill's means for a dense polycrystal at 0 K. They say how a perfect crystal gives at first, and nothing of when it yields or breaks. Our DFT code, VASP or ABINIT gives the forces and stresses, and our own scripts fit the constants to them. Outside our DFT code they also relax the atoms, and they correct VASP's stress for its cutoff."}, "notes": ["VASP strained the relaxed crystal, in vdW-DF3-opt2."], "caution": "Some of these results are doubtful; see the notes after them.", "structure": {"cell": {"a": 10.031, "b": 3.479, "c": 15.531, "beta": 108.09}, "sites": [["Nb", "2e", 0.0377, 0.25, 0.3822], ["Nb", "2e", 0.3306, 0.25, 0.0378], ["Nb", "2e", 0.3895, 0.25, 0.7076], ["Se", "2e", 0.1246, 0.25, 0.5676], ["Se", "2e", 0.4018, 0.25, 0.2238], ["Se", "2e", 0.4622, 0.25, 0.9054], ["Se", "2e", 0.5764, 0.25, 0.4121], ["Se", "2e", 0.75, 0.25, 0.5842], ["Se", "2e", 0.78, 0.25, 0.2512], ["Se", "2e", 0.8308, 0.25, 0.0785], ["Se", "2e", 0.843, 0.25, 0.9247], ["Se", "2e", 0.9341, 0.25, 0.7391]], "relaxed_in": "vdW-DF3-opt2", "starting_structure": "a measured one from the Crystallography Open Database"}, "values": {"bulk_modulus_in_GPa": 48, "shear_modulus_in_GPa": 27, "Young's_modulus_in_GPa": 67}, "notes_on_the_results": {"notes": ["Elastic constants in GPa (atoms relaxed under strains of about 2%, x along a and y in the plane of a and b): C₁₁ = 59.2, C₁₂ = 20.4, C₁₃ = 30.3, C₂₂ = 149, C₂₃ = 25.1, C₃₃ = 101, C₄₄ = 32.6, C₅₅ = 25.1, C₆₆ = 19.3, C₁₅ = 1.9, C₂₅ = 4.5, C₃₅ = 17.8, C₄₆ = 12.5.", "A polycrystal, by Hill's mean: bulk modulus 47.5 GPa, shear modulus 26.6 GPa, Young's modulus 67.3 GPa, Poisson's ratio 0.26. The crystal is so anisotropic that the mean is only a rough guide, since Reuss's and Voigt's bounds put the shear modulus between 22.3 and 31.0 GPa.", "A strain moves atoms by up to 0.12 Å, so a constant may depend on the strain's size."]}, "run_times": {"this_calculation": ["The learned potential PET-OMat, finite-difference Hessian to precondition DFT's relaxation, 9 runs (24 atoms): 12 to 21 s each on 4 vCPUs (AMD EPYC), summing to 2.9 min.", "VASP, vdW-DF3-opt2 relaxation in a fixed cell for the elastic constants, 9 runs (24 atoms, 408 k-points): from 23 min (2 steps) to 1.7 h (4 steps) on 32 vCPUs, summing to 9.4 h.", "VASP, vdW-DF3-opt2 single point for the elastic constants (24 atoms, 408 k-points): 17 min on 32 vCPUs (Intel Xeon).", "Together these used 311 vCPU-hours."]}}